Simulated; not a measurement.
{"property": "XPS core-level shifts at a defect", "host": "orthorhombic Si₂N₂O", "formula": "Si2N2O", "space_group": "Cmc2_1", "defect": "N on a site of O", "symbol": "N_O(-1)", "charge": -1, "series": ["Core-level shifts of the host's atoms around native defects in orthorhombic Si₂N₂O"], "method": "Every value is calculated by DFT, and not measured, in the plane-wave PAW program VASP 6.6.1. The cell has 160 sites, on a lattice from r²SCAN in our DFT code, with one mean-value k-point, a cutoff of 410 eV and the PAW files N, O and Si_GW. The start is the lowest state of this charge in an earlier search of many sites, shapes and spins, in r²SCAN and HSE06. Its relaxation is in the meta-GGA r²SCAN, as a closed shell. That state's bonds, charges and core levels are used to choose at most three atoms, within 5.5 Å of the defect. On that structure, r²SCAN, the screened hybrid HSE06 and the GGA PBEsol give each one's binding energy as the difference of two total energies (ΔSCF), without and with a whole core hole. Its electron leaves the cell, the valence electrons relax, and the atoms and the other core electrons are held. The hole has no spin, and there is no spin–orbit coupling. Such an energy holds a constant of the PAW file, so only its shift is given, from a reference in the same supercell. Our own code aligns each cell with the perfect one by its far atoms' core levels, and takes out the potential of a charged defect's images, as Kumagai and Oba's point charges (Phys. Rev. B 89, 195205) in the crystal's calculated static permittivity. Bader charges are from critic2, with the smooth valence density summed in the whole density's basins, so they can differ from all-electron ones. The warm-ups start from neutral atoms' density, which in a charged cell draws a harmless warning from VASP's mixer (BRMIX).", "definitions": "A positive shift is to a higher binding energy. It's that between two peaks of one sample, with one Fermi level, in the limit of few defects. A defect that moves the Fermi level also moves all the peaks together, which isn't counted. A charged defect's own potential is counted, with no screening by free carriers or by a nearby defect of the other sign. The initial-state part is from the Kohn–Sham core level in the ground state, and the screening part is the rest, which is negative where the electrons screen the hole better than at the reference. The final state is the one that an SCF with a closed shell reached, and there are no satellites, widths or intensities. Few atoms lie beside a dilute defect, so a shift doesn't show that its peak could be seen. A small v is a vacancy.", "lab_check": "This method missed its lab check, whose mark was a mean miss of 25%. On 36 shifts of a host's atom with one or two known bonds changed, r²SCAN's mean miss was 0.63 eV, or 56% of the measured shifts' mean size (59% in HSE06 and 52% in PBEsol). Of the 34 that were measured at 0.3 eV or more, it gave 33 the right sign and 1 almost no shift, but it gave the smaller shift of Si–H in silicon the wrong sign. All are lines of O, C, Si, Ge or As, so no metal's line was checked, and none was measured at a lone defect in a bulk crystal. They are of the same bond at a surface, at an interface or in a film, where its strain, screening and charge differ. Our shift was too large in 13 of the 14 where our defect was charged (mostly O–H), and too small in 15 of the 22 where it was neutral. On 6 shifts between two forms of a guest, mostly in heavily doped or implanted samples, r²SCAN's mean miss was 2.55 eV (89%), with every sign right. Most of that miss is from two shifts in SiO₂ between forms of opposite charge, which it made about 2.5 times too large.", "known_error": "In our tests in r²SCAN, a cell about twice as large moved 35 shifts at 16 charged defects by a mean 0.02 eV (1.5% of their mean size) and at most 0.08, and 12 shifts at 6 neutral ones by a mean 0.04 eV (6%) and at most 0.15, at a deep defect in silicon. A cutoff of 600 eV with harder PAW files for the light elements moved 20 shifts by a mean 0.01 eV (0.7%). Like atoms' core levels in the perfect cells differ by up to 0.04 eV, and mostly by under 0.01, so a shift of under 0.1 eV means little. Searching 61 defects again, with three times the random moves, found a lower state at 7 of their 183 stable charges (4%).", "notes": ["In our tests on a few gas molecules, the frozen core of this PAW file for Si made Si 2p shifts about 10% larger than all-electron ΔSCF's in PySCF with bonds to F or Cl, and about 20% with bonds to O."], "lines": [{"line": "N 1s", "atom": "N1", "which": "part of the defect itself, on no site of N's own or sharing one", "neighbours_in_r²SCAN": "2 Si at 1.62 Å", "Bader_charge_in_r²SCAN_e": -2.23, "against": "the line of N in the perfect crystal", "shift_eV": {"r²SCAN": -3.37, "HSE06": -3.44, "PBEsol": -3.27}, "agreement_between_methods": "The three methods agree on the sign. They span 0.17 eV, or 5% of their mean size.", "parts_in_r²SCAN_eV": {"initial_state": -3.06, "screening": -0.31}, "alignment_and_images_included_in_r²SCAN_eV": -0.54, "reference_sites_in_r²SCAN": [{"neighbours": "3 Si at 1.72 to 1.73 Å", "Bader_charge_e": -2.31}]}, {"line": "Si 2p", "atom": "Si2", "which": "the Si whose bonds the defect changes most, or one of several such, which is on or near a site of its own, 1.6 Å from the nearest part of the defect", "neighbours_in_r²SCAN": "4 N at 1.62 to 1.77 Å", "Bader_charge_in_r²SCAN_e": 3.08, "against": "the line of Si in the perfect crystal", "shift_eV": {"r²SCAN": -1.94, "HSE06": -1.94, "PBEsol": -1.86}, "agreement_between_methods": "The three methods agree on the sign. They span 0.08 eV, or 4% of their mean size.", "parts_in_r²SCAN_eV": {"initial_state": -1.78, "screening": -0.16}, "alignment_and_images_included_in_r²SCAN_eV": -0.54, "reference_sites_in_r²SCAN": [{"neighbours": "1 O at 1.63 Å and 3 N at 1.72 to 1.73 Å", "Bader_charge_e": 3.13}]}, {"line": "O 1s", "atom": "O12", "which": "of the O at and around the defect, the one with the largest initial-state shift, which is on or near a site of its own, 3.4 Å from the nearest part of the defect", "neighbours_in_r²SCAN": "2 Si at 1.63 Å", "Bader_charge_in_r²SCAN_e": -1.64, "against": "the line of O in the perfect crystal", "shift_eV": {"r²SCAN": -0.67, "HSE06": -0.68, "PBEsol": -0.66}, "agreement_between_methods": "The three methods agree on the sign. They span 0.02 eV, or 3% of their mean size.", "parts_in_r²SCAN_eV": {"initial_state": -0.65, "screening": -0.02}, "alignment_and_images_included_in_r²SCAN_eV": -0.51, "reference_sites_in_r²SCAN": [{"neighbours": "2 Si at 1.63 Å", "Bader_charge_e": -1.64}]}], "structure_in_r²SCAN": {"shape": "One N lies on a 2-fold site of O, with 2 Si at 1.62 Å.", "largest_force_eV_per_Å": 0.02, "triplet_above_the_closed_shell_at_this_structure_and_k_point_eV": 5.47, "nearest_and_most_shifted_atoms": {"columns": "atom, x, y and z (Å from the defect's middle), Bader charge (e), and initial-state shift (eV; N 1s, O 1s and Si 2p) from its own site in the perfect crystal, or for one of the defect's own atoms from its reference", "rows": ["N1 0.000 0.000 0.000 -2.23 -3.06", "Si2 -1.519 0.436 -0.346 +3.08 -1.78", "Si3 1.519 0.438 -0.347 +3.08 -1.78", "N4 2.629 -0.735 0.365 -2.31 -0.96", "N5 -2.631 -0.735 0.366 -2.31 -0.96", "N6 -1.966 1.987 0.380 -2.31 -0.95", "N7 1.970 1.986 0.381 -2.31 -0.94", "N8 -1.961 0.632 -2.040 -2.31 -0.91", "N9 1.962 0.635 -2.041 -2.31 -0.90", "Si10 -1.563 2.123 2.033 +3.12 -0.69", "Si11 1.569 2.123 2.034 +3.12 -0.68", "O12 0.003 2.463 2.316 -1.64 -0.65", "N13 -1.964 0.631 2.812 -2.31 -0.65", "N14 1.964 0.630 2.812 -2.31 -0.65", "O15 0.002 2.474 -2.567 -1.64 -0.64", "Si16 2.891 -0.606 2.045 +3.12 -0.66"]}, "primitive_cell_Å": ["0.0000 0.0000 4.8559", "4.4423 2.7505 0.0000", "-4.4423 2.7505 0.0000"], "supercell_matrix": [[-2, 2, 1], [-2, -2, -1], [0, -2, 1]], "nearest_image_Å": 13.5}, "run_times": ["r²SCAN relaxation in VASP, with core levels and a triplet's single point (160 atoms): 1,692 s on 16 vCPUs (AMD EPYC).", "r²SCAN relaxation of the perfect cell in VASP, with core levels (160 atoms): 292 s on 16 vCPUs (AMD EPYC).", "r²SCAN single point in VASP, and its Bader charges in critic2, 2 runs (160 atoms): 181 to 393 s each on 16 vCPUs (AMD EPYC).", "r²SCAN single points without a core hole and with each, in VASP, from a semilocal warm-up, 4 runs (160 atoms): 330 to 745 s each on 16 vCPUs (AMD EPYC).", "HSE06 single point without a core hole, in VASP, from a semilocal warm-up, 2 runs (160 atoms): 797 to 838 s each on 16 vCPUs (AMD EPYC).", "HSE06 single point with a core hole, in VASP, from a semilocal warm-up, 6 runs (160 atoms): 564 to 1,004 s each on 16 vCPUs (AMD EPYC, Intel Xeon).", "PBEsol single points without a core hole and with each, in VASP, from a semilocal warm-up, 4 runs (160 atoms): 149 to 427 s each on 16 vCPUs (AMD EPYC, Intel Xeon).", "PBEsol single point without a core hole, in VASP, from a semilocal warm-up (160 atoms): 70 s on 16 vCPUs (AMD EPYC)."]}